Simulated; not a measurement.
{"material": "amorphous SiO₂/largely crystalline HfO₂ with an oxide layer of 75% Ga and 25% Sn", "family": "dipole layers between amorphous silica and largely crystalline hafnia", "design": {"dopant": "Ga", "codopant": "Sn", "share": 25}, "added_cations_1e14_per_cm2": {"Ga": 5.44, "Sn": 1.81}, "method": "Learned potentials made this structure. NEP89 quenched the two films, and PET-MAD relaxed them, and then, with every mass set to 25 u, melted the middle of the stack at 5000 K, held it at 3200 K for 4.5 ps, cooled it to 1400 K in 9 ps and then to 100 K, and relaxed it. r²SCAN at 500 eV (PAW, Γ point, dipole correction) then relaxed it for up to 12 steps, towards 0.12 eV/Å. Atoms tagged 0 stayed where the potentials put them, and those tagged 2 moved as one body. The undoped stacks' and crystalline oxides' values were calculated beforehand in the DFT code, with the same PAW files. A threshold shift is the vacuum step of a blank, which is the same stack with a layer of HfO₂, less this stack's.", "check_against_measurements": "This method missed its check: for six elements, differences between mean shifts were 0.32 V off, where 0.25 was allowed and predicting no change gives 0.44. That supports a large change's direction, and not its size. The other quantities are unchecked. No measured shift was compared for Ga. No measured shift was compared for Sn.", "limits": "There is no silicon channel, gate metal or fixed charge, and the layer was put at the interface by hand. The potentials have no explicit long-range electrostatics. PET-MAD's energies favour large dipoles more than r²SCAN's do, so it probably exaggerates differences between layers. The slab's free faces can set its gap. The melt's height is fixed by an assumed volume for each oxide, which the added thickness mostly repeats.", "note": "This is one small glass. Its step scatters from glass to glass by 0.6 to 1.2 V, depending on the layer, so only the mean of many is a prediction. A state's shares are as the DFT code divides it among the atoms, and another division would give other shares.", "zero_of_the_shifts": "The blank only adds HfO₂ to HfO₂, which should shift nothing, yet its vacuum step lies 0.26 ± 0.05 V from that of the stack with no layer, for an unknown cause. So the zero of these shifts is unsure by about that much, and those from the blank were mostly more negative than the measured ones.", "threshold_shift_of_all_cells_V": {"mean": 0.078, "standard_error": 0.067, "cells": 119, "mean_from_the_stack_with_no_layer": 0.344}, "left_out_of_the_mean_because": "the gap was under 0.2 eV", "r2SCAN": {"vacuum_step_hafnia_less_silica_eV": -3.733, "slab_gap_eV": 0.048, "highest_filled_state_shares": {"O": 0.93, "Si": 0.06, "Hf": 0.0, "Ga": 0.0, "Sn": 0.0}, "lowest_empty_state_shares": {"O": 0.56, "Si": 0.0, "Hf": 0.11, "Ga": 0.04, "Sn": 0.29}, "threshold_shift_V": 1.348, "largest_force_left_eV_per_angstrom": 0.088, "dopants": {"Ga": {"effective_coordination_number": 3.76, "oxygen_bond_angstrom": 1.853, "share_of_its_oxygens_on_Si": 0.23, "share_of_its_oxygens_on_Hf": 0.77}, "Sn": {"effective_coordination_number": 5.37, "oxygen_bond_angstrom": 2.078, "share_of_its_oxygens_on_Si": 0.09, "share_of_its_oxygens_on_Hf": 0.82}}, "Si_O_Si_bridges": 45, "oxygens_on_one_Si": 6, "O_O_bonds": 0}, "structure_from_the_learned_potentials": {"cell_angstrom": [10.5, 10.5, 29.0], "elements": "O Si Si Si O O O Si O O O Si Si O Si O Si Si Si O Si O O Si O O O Si Si O O O O O Si O O Si O O Si O O O O Si O O Si O O O O Si O Si O O O Si Si O O Si O O O O O O O O Hf O O Hf O O O O Hf O O Hf Hf O Hf O O O Hf O Hf O O O O O Hf O Hf O O O Hf O O Hf O O Hf Hf O O Hf O O O O Hf Hf O O O O Hf O Hf O O Hf O O O Hf O O O Hf O Hf O O Hf Ga O O O O O Sn O O O Ga Sn O Ga O O Ga O Ga Ga O", "tags": "111000111110010001101110010110011100010110000011001010110000011100100001212122111212211222111112212121112212111121222211221111222212112222221121111111111111111111111", "positions_angstrom": [[1.518, 1.173, 12.657], [4.095, 4.324, 11.434], [6.758, 6.924, 9.088], [1.159, 3.825, 6.035], [6.919, 7.622, 6.051], [6.469, 1.469, 6.272], [9.934, 4.442, 10.052], [0.082, 0.598, 12.202], [3.049, 2.283, 16.034], [7.458, 0.698, 11.251], [4.106, 8.645, 11.272], [8.874, 3.632, 6.361], [10.361, 4.846, 8.536], [7.652, 10.394, 13.808], [3.841, 4.795, 5.839], [1.033, 4.197, 7.622], [7.846, 0.888, 6.95], [7.116, 1.552, 9.855], [3.435, 9.809, 10.298], [4.77, 3.497, 5.44], [8.328, 4.566, 10.417], [10.419, 0.676, 10.582], [5.877, 1.215, 16.138], [8.081, 8.376, 6.935], [1.217, 0.791, 8.272], [7.805, 3.046, 10.252], [1.856, 8.238, 7.453], [4.921, 7.26, 11.573], [0.723, 10.313, 9.481], [8.982, 2.022, 6.654], [10.392, 9.069, 8.905], [5.576, 4.046, 12.043], [6.035, 7.332, 10.433], [6.601, 8.384, 16.255], [2.26, 1.358, 7.169], [3.602, 4.779, 7.438], [3.718, 9.927, 8.663], [7.844, 1.171, 12.731], [2.317, 4.683, 5.247], [10.286, 9.578, 12.736], [6.1, 3.694, 13.524], [7.567, 8.204, 8.494], [1.594, 2.268, 6.021], [10.159, 4.002, 5.409], [4.715, 6.122, 5.518], [6.066, 3.047, 6.323], [9.018, 9.117, 15.669], [5.559, 1.685, 9.721], [0.318, 7.854, 7.928], [0.245, 6.421, 8.702], [1.853, 9.499, 10.322], [8.157, 9.908, 6.394], [4.888, 3.425, 14.575], [4.162, 3.597, 8.381], [9.415, 1.565, 12.815], [7.381, 6.187, 13.062], [7.372, 3.883, 5.799], [3.384, 2.216, 7.982], [7.768, 0.681, 8.535], [3.17, 9.232, 7.286], [5.41, 7.195, 6.527], [3.988, 4.134, 9.863], [7.6, 5.605, 9.414], [3.066, 1.541, 12.31], [5.585, 6.609, 8.042], [2.811, 0.039, 6.393], [3.534, 0.771, 10.973], [9.612, 7.793, 6.808], [8.996, 4.578, 7.683], [4.389, 8.449, 6.595], [5.712, 3.369, 7.895], [8.358, 7.214, 13.944], [4.25, 0.058, 23.324], [4.7, 3.565, 18.012], [5.722, 0.059, 21.94], [8.649, 7.041, 19.671], [2.958, 8.815, 23.697], [8.243, 7.057, 21.745], [8.635, 1.915, 15.923], [9.652, 8.803, 19.735], [7.687, 0.251, 15.917], [8.246, 3.558, 21.746], [1.826, 8.994, 20.08], [4.25, 3.558, 23.327], [6.834, 5.311, 22.231], [7.149, 8.788, 20.04], [8.515, 7.197, 16.334], [5.718, 7.059, 21.937], [0.151, 1.808, 23.748], [0.151, 8.809, 23.75], [5.82, 1.751, 18.322], [4.31, 5.43, 19.734], [3.282, 3.558, 19.7], [10.005, 0.186, 18.063], [7.397, 6.864, 18.076], [2.997, 0.059, 21.739], [5.398, 8.807, 23.753], [4.388, 8.704, 19.884], [9.502, 3.558, 23.328], [3.688, 7.655, 15.185], [1.584, 5.313, 22.226], [2.006, 0.211, 18.116], [9.997, 3.48, 17.904], [4.426, 1.833, 19.81], [1.588, 1.81, 22.224], [0.466, 7.062, 21.935], [4.862, 7.184, 17.937], [6.838, 1.808, 22.233], [6.978, 2.348, 13.424], [1.914, 1.84, 20.13], [8.62, 0.091, 19.632], [3.286, 0.009, 19.667], [5.722, 3.559, 21.94], [7.114, 5.251, 20.072], [1.586, 8.811, 22.223], [0.471, 0.06, 21.934], [0.149, 5.31, 23.75], [5.396, 5.31, 23.753], [8.832, 5.291, 16.028], [5.9, 8.827, 18.458], [9.5, 7.059, 23.327], [8.248, 0.052, 21.747], [9.693, 5.289, 19.693], [6.958, 4.962, 14.058], [1.777, 5.119, 20.105], [0.743, 8.969, 18.282], [2.995, 3.561, 21.743], [9.505, 0.056, 23.326], [8.209, 5.311, 23.701], [8.211, 1.811, 23.702], [5.833, 5.349, 18.402], [2.955, 5.315, 23.696], [5.301, 5.381, 16.316], [9.669, 1.873, 19.905], [6.836, 8.809, 22.23], [2.991, 7.068, 21.741], [0.47, 3.561, 21.935], [2.959, 1.812, 23.696], [4.247, 7.06, 23.325], [5.399, 1.808, 23.753], [8.541, 3.562, 19.658], [2.081, 5.406, 16.37], [8.209, 8.808, 23.703], [0.849, 5.302, 18.364], [2.334, 7.274, 16.286], [8.148, 5.409, 11.849], [7.118, 1.801, 19.962], [2.083, 7.063, 18.382], [1.113, 8.539, 16.384], [5.989, 7.064, 12.85], [0.718, 1.809, 18.456], [3.911, 5.958, 11.656], [9.943, 7.095, 17.859], [4.047, 0.952, 13.454], [8.993, 8.986, 13.789], [3.654, 4.133, 16.189], [3.136, 3.195, 12.134], [5.189, 7.225, 15.974], [7.286, 3.587, 17.967], [7.335, 0.027, 17.995], [8.644, 3.593, 16.557], [1.968, 3.504, 18.152], [3.357, 7.134, 19.8], [4.418, 1.588, 15.052], [4.796, 10.482, 18.196]]}, "structure_after_r2SCAN": {"cell_angstrom": [10.5, 10.5, 29.0], "elements": "O Si Si Si O O O Si O O O Si Si O Si O Si Si Si O Si O O Si O O O Si Si O O O O O Si O O Si O O Si O O O O Si O O Si O O O O Si O Si O O O Si Si O O Si O O O O O O O O Hf O O Hf O O O O Hf O O Hf Hf O Hf O O O Hf O Hf O O O O O Hf O Hf O O O Hf O O Hf O O Hf Hf O O Hf O O O O Hf Hf O O O O Hf O Hf O O Hf O O O Hf O O O Hf O Hf O O Hf Ga O O O O O Sn O O O Ga Sn O Ga O O Ga O Ga Ga O", "tags": "111000111110010001101110010110011100010110000011001010110000011100100001212122111212211222111112212121112212111121222211221111222212112222221121111111111111111111111", "positions_angstrom": [[1.519, 1.263, 12.695], [4.105, 4.363, 11.416], [6.761, 6.922, 9.079], [1.159, 3.825, 6.035], [6.919, 7.622, 6.051], [6.469, 1.469, 6.272], [9.939, 4.435, 10.052], [0.114, 0.652, 12.196], [3.117, 2.308, 16.035], [7.522, 0.668, 11.221], [4.136, 8.693, 11.278], [8.874, 3.632, 6.361], [10.361, 4.846, 8.536], [7.675, 10.426, 13.771], [3.841, 4.795, 5.839], [1.033, 4.197, 7.622], [7.846, 0.888, 6.95], [7.079, 1.54, 9.84], [3.434, 9.835, 10.287], [4.77, 3.497, 5.44], [8.33, 4.554, 10.396], [10.463, 0.695, 10.585], [5.912, 1.255, 16.101], [8.081, 8.376, 6.935], [1.217, 0.791, 8.272], [7.799, 3.038, 10.279], [1.856, 8.238, 7.453], [4.929, 7.296, 11.567], [0.734, 10.308, 9.473], [8.982, 2.022, 6.654], [10.392, 9.069, 8.905], [5.599, 4.11, 12.014], [6.049, 7.32, 10.441], [6.594, 8.412, 16.173], [2.26, 1.358, 7.169], [3.602, 4.779, 7.438], [3.718, 9.927, 8.663], [7.871, 1.202, 12.67], [2.317, 4.683, 5.247], [10.345, 9.637, 12.768], [6.137, 3.725, 13.47], [7.567, 8.204, 8.494], [1.594, 2.268, 6.021], [10.159, 4.002, 5.409], [4.715, 6.122, 5.518], [6.066, 3.047, 6.323], [9.038, 9.158, 15.633], [5.54, 1.661, 9.804], [0.318, 7.854, 7.928], [0.245, 6.421, 8.702], [1.858, 9.481, 10.318], [8.157, 9.908, 6.394], [4.926, 3.449, 14.538], [4.162, 3.597, 8.381], [9.432, 1.61, 12.807], [7.394, 6.208, 13.023], [7.372, 3.883, 5.799], [3.384, 2.216, 7.982], [7.768, 0.681, 8.535], [3.17, 9.232, 7.286], [5.41, 7.195, 6.527], [3.971, 4.159, 9.859], [7.603, 5.607, 9.414], [3.064, 1.586, 12.289], [5.585, 6.609, 8.042], [2.811, 0.039, 6.393], [3.456, 0.805, 10.953], [9.612, 7.793, 6.808], [8.996, 4.578, 7.683], [4.389, 8.449, 6.595], [5.712, 3.369, 7.895], [8.373, 7.25, 13.916], [4.304, 0.09, 23.248], [4.73, 3.621, 17.954], [5.776, 0.091, 21.863], [8.676, 7.08, 19.586], [3.011, 8.847, 23.62], [8.296, 7.089, 21.668], [8.671, 1.962, 15.88], [9.691, 8.84, 19.661], [7.731, 0.305, 15.84], [8.299, 3.59, 21.67], [1.881, 9.01, 20.008], [4.304, 3.59, 23.25], [6.888, 5.343, 22.154], [7.184, 8.826, 19.971], [8.514, 7.249, 16.245], [5.771, 7.091, 21.86], [0.205, 1.84, 23.671], [0.204, 8.842, 23.673], [5.848, 1.797, 18.24], [4.33, 5.487, 19.656], [3.312, 3.606, 19.616], [10.042, 0.216, 17.994], [7.402, 6.93, 18.014], [3.05, 0.091, 21.662], [5.452, 8.839, 23.676], [4.435, 8.739, 19.816], [9.556, 3.59, 23.251], [3.691, 7.63, 15.048], [1.637, 5.345, 22.149], [2.036, 0.219, 18.045], [10.014, 3.536, 17.841], [4.451, 1.876, 19.727], [1.641, 1.842, 22.147], [0.52, 7.094, 21.858], [4.859, 7.241, 17.847], [6.891, 1.84, 22.156], [6.989, 2.363, 13.387], [1.943, 1.865, 20.05], [8.653, 0.125, 19.548], [3.329, 0.047, 19.582], [5.776, 3.591, 21.864], [7.141, 5.285, 19.995], [1.64, 8.843, 22.146], [0.525, 0.092, 21.857], [0.202, 5.342, 23.673], [5.449, 5.342, 23.676], [8.847, 5.351, 15.994], [5.935, 8.862, 18.373], [9.554, 7.091, 23.25], [8.302, 0.084, 21.67], [9.72, 5.328, 19.636], [6.986, 4.985, 14.04], [1.808, 5.15, 20.036], [0.776, 8.974, 18.207], [3.048, 3.593, 21.666], [9.558, 0.088, 23.25], [8.262, 5.343, 23.624], [8.265, 1.843, 23.625], [5.848, 5.413, 18.321], [3.008, 5.347, 23.62], [5.327, 5.425, 16.248], [9.704, 1.913, 19.822], [6.889, 8.841, 22.154], [3.044, 7.1, 21.664], [0.523, 3.593, 21.858], [3.012, 1.844, 23.619], [4.301, 7.093, 23.249], [5.452, 1.84, 23.676], [8.572, 3.601, 19.57], [2.104, 5.427, 16.316], [8.262, 8.84, 23.626], [0.867, 5.346, 18.299], [2.323, 7.278, 16.124], [8.168, 5.42, 11.838], [7.152, 1.834, 19.89], [2.087, 7.101, 18.328], [1.117, 8.539, 16.306], [6.0, 7.094, 12.86], [0.752, 1.84, 18.363], [3.917, 5.995, 11.672], [9.955, 7.129, 17.802], [4.052, 0.963, 13.42], [9.007, 9.022, 13.734], [3.696, 4.164, 16.101], [3.169, 3.241, 12.162], [5.194, 7.255, 15.862], [7.309, 3.623, 17.888], [7.369, 0.046, 17.923], [8.663, 3.647, 16.472], [1.983, 3.543, 18.091], [3.384, 7.191, 19.71], [4.451, 1.611, 14.994], [4.83, 10.518, 18.137]]}, "run_times": ["melt and quench of 2 cells with the learned potential PET-MAD, 64 runs (165 atoms): 4,170 to 7,216 s each on 4 vCPUs (AMD EPYC).", "r²SCAN relaxation, 128 runs (165 atoms): 129 to 1,462 s each on 16 vCPUs (AMD EPYC, Intel Xeon).", "HSE06 single point, 4 runs (165 atoms): 573 to 1,313 s each on 16 vCPUs (AMD EPYC, Intel Xeon)."]}